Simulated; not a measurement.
{"formula": "VPO4", "space_group": "Pnma", "property": "magnetic ordering temperature, exchange couplings and magnons", "method": {"name": "r²SCAN+U (U = 1 eV on V) fit to collinear orders' energies, with a classical Monte Carlo", "program": "The DFT code and UppASD 6.0.2", "known_error": "On oxides and fluorides with a U it was mostly too low, and came within a quarter of the measured ordering temperature for 7 of 9 in our first test but only 1 of 11 in a second, where it gave 0.1 to 2 times the measured one, and it was far too high for a ferromagnetic iodide."}, "notes": ["The couplings are from the energies of collinear orders, with the relaxed crystal held. 15 runs were made, in cells of up to 48 atoms. The k-meshes have 16 to 36 points.", "The magnons are from linear spin-wave theory without anisotropy.", "The Curie–Weiss temperature is much rougher than an ordering temperature, and can have the wrong sign where couplings compete.", "A coupling's neighbours are the number of such pairs that an atom of its first site has, on average.", "With the same couplings, quantum spins S would have mean-field and Curie–Weiss temperatures (S + 1)/S times as large as these classical ones.", "With a U the couplings and magnons may still be too strong. Classical spins order too low, which can hide that in the temperature.", "The remaining notes are on the crystal's structure and ground state.", "In our tests on oxides, the gap in r²SCAN with a U missed measured ones by 0.5 eV on average, and was about as often too wide as too narrow.", "r²SCAN+U can choose the wrong magnetic order, or give one to a crystal that really has none."], "values": {"neel_temperature_K": 28, "mean_field_temperature_K": 41, "curie_weiss_temperature_K": 27, "model_keeps_the_order": true, "magnon_bandwidth_meV": 19, "fastest_magnon_speed_km_per_s": 1.8, "slowest_magnon_speed_km_per_s": 1.3, "mean_spins_with_what_they_induce_μB": {"V": 2.0}, "chief_couplings": [{"pair": "V–V", "distance_Å": 3.8, "neighbours": 4, "spins": "parallel", "J_meV": 2.2}, {"pair": "V–V", "distance_Å": 4.87, "neighbours": 2, "spins": "parallel", "J_meV": 0.37}, {"pair": "V–V", "distance_Å": 5.44, "neighbours": 4, "spins": "opposed", "J_meV": -0.45}, {"pair": "V–V", "distance_Å": 5.63, "neighbours": 2, "spins": "opposed", "J_meV": -0.04}, {"pair": "V–V", "distance_Å": 5.79, "neighbours": 2, "spins": "parallel", "J_meV": -0.37}, {"pair": "V–V", "distance_Å": 6.06, "neighbours": 2, "spins": "opposed", "J_meV": 0.02}]}, "measured": ["Measured on VPO4 (Cmcm): Néel temperature 25.5 K (into an incommensurate order, by neutron diffraction, on a powder)."], "structure": {"cell": {"a": 9.925, "b": 5.793, "c": 4.873}, "sites": [["V", "4c", 0.2321, 0.25, 0.0227], ["P", "4c", 0.4041, 0.25, 0.5899], ["O", "4c", 0.0538, 0.25, 0.8552], ["O", "4c", 0.3762, 0.25, 0.2855], ["O", "8d", 0.1692, 0.5451, 0.2396]], "relaxed_in": "r²SCAN+U (U = 1 eV on V)", "starting_structure": "a calculated one from the Alexandria database"}, "ground_state": {"method": "r²SCAN+U", "program": "dft", "energy_above_hull_meV_per_atom": 38, "magnetic_order": "antiferromagnetic"}, "notes_on_the_results": {"notes": ["They are fitted to E = −Σ J e·e over pairs of unit vectors, so a positive J favours parallel spins. There are 7 couplings, out to 6.1 Å, which take in those of longer bonds. The fit misses the energies by 0.02 meV per spin, where those energies span 9.8 meV per spin.", "All of one atom's couplings add up to: V +10.6 meV. In such a sum each counts as positive where it favours this order. In the model, parallel spins lie 1.8 meV per spin above this order, with the structure held.", "In the model this order is stable against every small turn, so no spiral, canting or other order lies lower.", "The remaining notes are on the crystal's structure and ground state.", "The crystal lies 38 meV per atom above another structure of this formula, a measured one (COD 8103857) in space group Cmcm."]}, "run_times": {"this_property": ["r²SCAN+U single point, 4 runs (24 atoms, 36 k-points, spin-polarised): 26 to 49 s each on 4 vCPUs (AMD EPYC), summing to 2.5 min.", "r²SCAN+U single point, 11 runs (48 atoms, 16 k-points, spin-polarised): 11 to 19 s each on 16 vCPUs (AMD EPYC), summing to 2.6 min.", "UppASD, classical Heisenberg Monte Carlo temperature scan with the model's ground state and spin waves (4 spins and 32 couplings per cell, supercells of some thousands of spins): 41 s on 16 vCPUs (AMD EPYC).", "Together these used 63 vCPU-minutes."]}}